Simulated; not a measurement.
{"formula": "K2Pb5Cl12", "space_group": "C2/m", "property": "relaxed structure and formation energy", "method": {"name": "r²SCAN+rVV10", "program": "dft"}, "notes": ["The values with spin–orbit coupling rest on a further run, with no atom moved. All the others leave it out. In our tests on four compounds of Pb, formation energies lay 0.12 eV per atom below measured enthalpies on average without the coupling, and 0.03 below with it.", "The hull is built from a list of measured and predicted phases of these elements, in the same method. Most of those were relaxed by a learned potential and then loosely by DFT, which in a few left the potential's cell as it was.", "Without spin–orbit coupling, which lowers free atoms of Tl, Pb, Bi and Po, the cohesive energy is too high.", "A label such as Pb1 counts that element's sites, in the structure's order.", "The formation energy is relative to bcc K, fcc Pb and Cl₂ molecules.", "Our list of phases has no other structure of this formula, so none was compared.", "Without spin–orbit coupling, the gap in r²SCAN+rVV10 of a halide of Tl or Pb is typically about 10% too narrow.", "With spin–orbit coupling a gap in r²SCAN+rVV10 is usually too narrow, so it needn't be nearer the real one than the gap without."], "structure": {"cell": {"a": 15.645, "b": 8.964, "c": 8.949, "beta": 114.76}, "sites": [["K", "4g", 0, 0.2323, 0], ["Pb", "2c", 0, 0, 0.5], ["Pb", "4i", 0.2867, 0, 0.0876], ["Pb", "4i", 0.2985, 0, 0.6008], ["Cl", "4i", 0.0924, 0, 0.8592], ["Cl", "4i", 0.4879, 0, 0.2114], ["Cl", "8j", 0.1311, 0.1966, 0.4468], ["Cl", "8j", 0.2076, 0.3082, 0.1439]], "relaxed_in": "r²SCAN+rVV10", "before_relaxation": {"source": "a calculated one from the Alexandria database", "space_group": "C2/m", "cell": {"a": 15.76, "b": 8.711, "c": 9.991, "beta": 114.15}, "sites": [["K", "4g", 0, 0.2294, 0], ["Pb", "2c", 0, 0, 0.5], ["Pb", "4i", 0.2745, 0, 0.044], ["Pb", "4i", 0.3136, 0, 0.6172], ["Cl", "4i", 0.0848, 0, 0.8386], ["Cl", "4i", 0.4883, 0, 0.195], ["Cl", "8j", 0.134, 0.2105, 0.4732], ["Cl", "8j", 0.2074, 0.2899, 0.1516]]}}, "values": {"formation_energy_eV_per_atom": -1.56, "energy_above_hull_meV_per_atom": 92, "cohesive_energy_eV_per_atom": 3.3, "band_gap_eV": 3.27, "gap_is_direct": false, "least_direct_gap_eV": 3.3, "density_g_per_cm3": 4.49, "volume_Å3_per_atom": 29.99, "magnetic_order": "none", "formation_energy_with_spin_orbit_eV_per_atom": -1.48, "band_gap_with_spin_orbit_eV": 2.86, "least_direct_gap_with_spin_orbit_eV": 2.87, "dimensions_of_bonding": 3, "is_polar": false, "nearest_neighbours_Å": {"Pb–Cl": 2.72, "K–Cl": 3.03}, "neighbours": {"K": "8 Cl (6 at 3.03 to 3.11 and 2 at 3.66 Å)", "Pb1 and Pb2": "6 Cl at 2.72 to 3.15 Å", "Pb3": "7 Cl at 2.89 to 3.05 Å", "Cl1": "2 Pb at 2.87 and 2.92 Å and 2 K at 3.09 Å", "Cl2": "2 Pb at 2.86 and 3.05 Å and 2 K at 3.11 Å", "Cl3": "3 Pb (1 at 2.89, 1 at 2.97 and 1 at 3.03 Å) and 1 K at 3.66 Å", "Cl4": "3 Pb (1 at 2.72, 1 at 2.89 and 1 at 3.15 Å) and 1 K at 3.03 Å"}, "lowest_mixture_of_other_formulas": [{"formula": "KPb2Cl5", "space_group": "P2_1/c", "share_of_atoms": 0.842, "formation_energy_eV_per_atom": -1.688, "structure_is_from": "the Materials Project"}, {"formula": "PbCl2", "space_group": "Pnma", "share_of_atoms": 0.158, "formation_energy_eV_per_atom": -1.464, "structure_is_from": "the Materials Project"}], "energy_above_that_mixture_meV_per_atom": 92}, "notes_on_the_results": {"notes": ["DFT reaches this structure both by itself and after a learned potential has taken the relaxation's first steps. No distortion of lower symmetry was looked for, except any that an order of spins or orbitals brings, so the crystal may be unstable against one.", "Through its 6 Cl, Pb1 shares edges with 2 Pb, and corners with 6 Pb (Pb–Cl–Pb 132 to 153°). Through its 6 Cl, Pb2 shares edges with 3 Pb, and corners with 4 Pb (Pb–Cl–Pb 132 to 171°). Through its 7 Cl, Pb3 shares edges with 4 Pb, and corners with 5 Pb. That count leaves out K.", "No moments survive from a start with parallel spins.", "The band gap is indirect, from the zone-boundary point k = (1, 0, 0) to a point near k = (1.14, 0.03, −0.25). At their nearest, the two edges' k-points lie 0.18 Å⁻¹ apart. The least direct gap lies at a point near k = (0.99, 0, −0.26). Here k is in the reciprocal axes of the conventional cell."], "on_the_method": {"known_error": "On compounds with a large volume per atom in our tests, it missed measured formation enthalpies by 0.06 eV per atom and volumes by 1.7% on average. Its competing phases and elements may have used any of our builds. Put on one zero, their energies agreed within 0.13 meV per atom in nine of ten, but about one magnetic run in fifty ended in another state."}}, "run_times": {"relaxation_and_ground_state": ["The learned potential PET-MAD, first guess at the structure, which DFT may not use (19 atoms): 11 s on 4 vCPUs (Intel Xeon).", "r²SCAN+rVV10 single point, 3 runs (19 atoms): from 11 s (18 k-points, spin-polarised) to 13 s (75 k-points) on 16 vCPUs (Intel Xeon), summing to 36 s.", "r²SCAN+rVV10 single point (19 atoms, 16 k-points): 16 s on 4 vCPUs (Intel Xeon).", "r²SCAN+rVV10 relaxation, 4 runs (19 atoms): from 7 s (16 k-points, 2 steps) to 27 s (12 k-points, 7 steps) on 16 vCPUs (Intel Xeon), summing to 64 s.", "r²SCAN+rVV10 single point with band energies, 3 runs (19 atoms, 24 k-points): from 11 s (bands at 17 k-points) to 15 s (bands at 47 k-points) on 16 vCPUs (Intel Xeon), summing to 41 s.", "r²SCAN+rVV10+SOC single point with band energies, 2 runs (19 atoms, 16 k-points): 22 s (bands at 13 k-points) and 29 s (with a search for the band edges over many further k-points) on 16 vCPUs (Intel Xeon).", "Together these used 53 vCPU-minutes."]}}